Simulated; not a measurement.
{"formula": "Ba2La2ZnW2O12", "space_group": "R-3", "property": "Bader charges", "method": {"name": "r²SCAN, with Bader's analysis of the density", "program": "our DFT code", "known_error": "In our tests on over 100 crystals, our DFT code's and VASP's mean charges of an element differed by 0.01 e in the median, and by about 0.3 e at most, in perchlorates, where our DFT code's match a calculation with all the electrons."}, "notes": ["Sites are numbered by element in the order of the structure's list, and are given only where an element's atoms differ by 0.05 e or more.", "A Bader charge is not an oxidation state: in a salt it's usually smaller, and in an alloy it also counts how the atoms share the space.", "Our own script averages the atoms' charges, and gives any maximum of the density on a bond between two like atoms of a non-metal or metalloid to those atoms.", "The values leave out spin–orbit coupling.", "The remaining notes are on the crystal's structure and ground state.", "In a wide-gap oxide of Ti, V, Nb, Ta, Mo or W, the gap in r²SCAN is typically 0 to 15% below the measured edge of absorption, by our tests."], "values": {"mean_charges_e": {"Ba": 1.63, "La": 2.19, "Zn": 1.39, "W": 3.08, "O": -1.27}, "charges_of_unlike_sites_e": {"O1": -1.22, "O2": -1.32}, "mean_basin_volumes_Å3": {"Ba": 22.0, "La": 17.5, "Zn": 8.7, "W": 8.6, "O": 12.7}}, "structure": {"cell": {"a": 5.697, "c": 27.468}, "sites": [["Ba", "6c", 0, 0, 0.1337], ["La", "6c", 0, 0, 0.293], ["Zn", "3a", 0, 0, 0], ["W", "6c", 0, 0, 0.4184], ["O", "18f", 0.0084, 0.4662, 0.1175], ["O", "18f", 0.0282, 0.4478, 0.295]], "relaxed_in": "r²SCAN", "starting_structure": "a calculated one from the Open Quantum Materials Database"}, "ground_state": {"method": "r²SCAN", "program": "our DFT code", "energy_above_hull_meV_per_atom": 4, "magnetic_order": "none"}, "run_times": {"this_property": ["Our DFT code, r²SCAN single point with Bader charges (19 atoms, 196 k-points): 10 s on 16 vCPUs (Intel Xeon)."]}}